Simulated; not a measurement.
{"formula": "Sb8Se9S3", "space_group": "P-1", "property": "Seebeck coefficient against doping and temperature", "of": {"carriers": "holes"}, "method": {"name": "Boltzmann equation at a constant relaxation time, on HSE06's bands without spin–orbit coupling, as our own script fitted them to its levels and r²SCAN's", "program": "The DFT code and BoltzTraP2 26.3.1", "known_error": "In our only tests with gaps over 1 eV in r²SCAN, on three oxides and TiCoSb, whose gaps reach 2.2 eV, it fell short of all 14 measured coefficients, typically by a third. Those tests were with spin–orbit coupling."}, "notes": ["BoltzTraP2 interpolated the bands from 390 k-points that symmetry leaves distinct, and misses further points near the edges by about 3 meV.", "Each mass is that of one parabolic band with as many holes and the same conductivity or Seebeck coefficient.", "The values without an axis are for grains of all orientations side by side. In so low a symmetry the axes are the conductivity's principal ones, which are found anew at each doping and temperature.", "While one sign of carrier conducts, the coefficient depends on how the relaxation time changes with energy, and not on its length. The second set of values has scattering in proportion to the density of states, which in doped crystals missed measurements by more, nearly always falling short, and sometimes had the wrong sign.", "The highest power factor is sought among the dopings of 10¹⁷ to 10²¹ per cm³ that give the coefficient the carriers' own sign, and leave the Fermi level within 0.5 eV of the gap.", "Doping only moves the Fermi level in the static crystal's bands, which is crude at 10²¹ per cm³. Phonon drag and polarons are left out, and whether the crystal can be so doped or so heated isn't calculated.", "The remaining notes are on the crystal's structure and ground state.", "Without spin–orbit coupling, a narrow gap in r²SCAN+rVV10 of a compound of Sb, Te, Hg or Tl can be too wide as well as too narrow."], "caution": "Some of these results are doubtful; see the notes after them.", "structure": {"cell": {"a": 7.898, "b": 11.54, "c": 12.559, "alpha": 90.37, "beta": 108.2, "gamma": 90.02}, "sites": [["Sb", "2i", 0.0493, 0.0288, 0.3581], ["Sb", "2i", 0.1053, 0.171, 0.9699], ["Sb", "2i", 0.1381, 0.6721, 0.5292], ["Sb", "2i", 0.1985, 0.5413, 0.1464], ["Sb", "2i", 0.3139, 0.4683, 0.8601], ["Sb", "2i", 0.3562, 0.3255, 0.4668], ["Sb", "2i", 0.3852, 0.8298, 0.0282], ["Sb", "2i", 0.4452, 0.9642, 0.6465], ["Se", "2i", 0.0241, 0.306, 0.7915], ["Se", "2i", 0.0596, 0.4459, 0.3689], ["Se", "2i", 0.098, 0.6306, 0.9469], ["Se", "2i", 0.2277, 0.8086, 0.7103], ["Se", "2i", 0.2669, 0.1867, 0.2876], ["Se", "2i", 0.3109, 0.0521, 0.8715], ["Se", "2i", 0.3503, 0.8682, 0.4486], ["Se", "2i", 0.4382, 0.5566, 0.6272], ["Se", "2i", 0.4806, 0.6962, 0.2111], ["S", "2i", 0.1478, 0.1194, 0.5452], ["S", "2i", 0.1834, 0.9383, 0.1169], ["S", "2i", 0.3996, 0.382, 0.0477]], "relaxed_in": "r²SCAN+rVV10", "starting_structure": "an ordered model of a disordered alloy, made by putting other elements into a structure from the Materials Project or the Crystallography Open Database and relaxing it with the learned potential PET-OMat"}, "values": {"net_doping_per_cm3": [1e+18, 1e+19, 1e+20, 1e+21], "seebeck_coefficient_microvolt_per_K": {"300 K": [593, 396, 204, 47], "600 K": [670, 471, 275, 96], "900 K": [712, 517, 320, 133]}, "seebeck_coefficient_with_scattering_by_density_of_states_microvolt_per_K": {"300 K": [541, 344, 161, 3], "600 K": [621, 423, 227, 43], "900 K": [656, 468, 270, 81]}, "seebeck_coefficient_by_axis_microvolt_per_K": {"best conducting": {"300 K": [593, 396, 205, 42], "600 K": [663, 464, 267, 99], "900 K": [706, 509, 313, 139]}, "second": {"300 K": [615, 417, 224, 57], "600 K": [693, 495, 297, 94], "900 K": [725, 532, 333, 126]}, "third": {"300 K": [560, 362, 165, 25], "600 K": [633, 435, 239, 91], "900 K": [695, 498, 303, 137]}}, "conductivity_over_relaxation_time_1e18_per_ohm_m_s": {"300 K": [0.023, 0.23, 2.3, 17], "600 K": [0.019, 0.19, 1.8, 14], "900 K": [0.015, 0.15, 1.4, 11]}, "conductivity_over_relaxation_time_by_axis_1e18_per_ohm_m_s": {"best conducting": {"300 K": [0.035, 0.35, 3.4, 24], "600 K": [0.028, 0.28, 2.7, 20], "900 K": [0.021, 0.21, 2.0, 16]}, "second": {"300 K": [0.021, 0.21, 2.2, 22], "600 K": [0.021, 0.21, 2.1, 18], "900 K": [0.018, 0.18, 1.8, 14]}, "third": {"300 K": [0.014, 0.13, 1.2, 4.2], "600 K": [0.0081, 0.081, 0.75, 4.1], "900 K": [0.0055, 0.055, 0.52, 3.7]}}, "undoped_seebeck_coefficient_microvolt_per_K": {"900 K": -546}, "undoped_seebeck_coefficient_with_scattering_by_density_of_states_microvolt_per_K": {"900 K": -774}, "undoped_seebeck_coefficient_by_axis_microvolt_per_K": {"best conducting": {"900 K": -719}, "second": {"900 K": -84}, "third": {"900 K": -103}}, "undoped_conductivity_over_relaxation_time_1e18_per_ohm_m_s": {"900 K": 0.0014}, "undoped_conductivity_over_relaxation_time_by_axis_1e18_per_ohm_m_s": {"best conducting": {"900 K": 0.0031}, "second": {"900 K": 0.00091}, "third": {"900 K": 0.00025}}, "undoped_carriers_of_each_sign_per_cm3": {"900 K": 2e+16}, "fermi_level_below_the_valence_band_top_eV": {"300 K": [-0.11, -0.05, 0.01, 0.15], "600 K": [-0.29, -0.17, -0.04, 0.12], "900 K": [-0.49, -0.31, -0.13, 0.09]}, "conductivity_mass_in_electron_masses": {"300 K": [1.2, 1.2, 1.2, 1.7], "600 K": [1.5, 1.5, 1.5, 2.0], "900 K": [1.9, 1.9, 2.0, 2.5]}, "seebeck_mass_in_electron_masses": {"300 K": [2.2, 2.2, 2.1, 1.6], "600 K": [2.0, 2.0, 1.9, 1.7], "900 K": [1.9, 1.9, 1.8, 1.7]}, "highest_power_factor_over_relaxation_time_1e10_W_per_m_K2_s": {"300 K": 10, "600 K": 18, "900 K": 22}, "doping_at_that_power_factor_per_cm3": {"300 K": 2e+20, "600 K": 3e+20, "900 K": 5e+20}, "seebeck_coefficient_at_that_power_factor_microvolt_per_K": {"300 K": 159, "600 K": 177, "900 K": 183}, "gap_of_these_bands_eV": 1.48}, "ground_state": {"method": "r²SCAN+rVV10", "program": "dft", "energy_above_hull_meV_per_atom": 3, "magnetic_order": "none"}, "notes_on_the_results": {"notes": ["The bands are r²SCAN's, corrected by a fit to HSE06's own levels at 33 k-points. Near the edges the fit misses a point that is left out of it by about 6 meV, on average.", "The bands have a gap of 1.48 eV, against a gap of 1.18 eV in r²SCAN.", "Within 0.3 eV of their top, the valence bands have maxima at a point near k = (0, 0.14, −0.42) (one valley), at the zone-boundary point k = (0, 0, 0.5) (one valley, 0.03 eV lower), at a point near k = (−0.15, 0.19, 0.06) (2 valleys, 0.25 eV lower) and at a point near k = (0.12, 0, −0.53) (2 valleys, 0.28 eV lower). Here k is in the reciprocal axes of the conventional cell. Valleys with a barrier of under 15 meV between them count as one.", "These bands leave out spin–orbit coupling, which in so large a cell could need more than the 108 GiB of memory that we gave a run. It would change the coefficient wherever it splits or moves a band's edge. In the DFT code's r²SCAN, the bands have a gap of 1.11 eV with it, and a gap of 1.18 eV without.", "The undoped values hang on the gap, and the coefficient above all on the assumption that electrons and holes have the same relaxation time. At 900 K they hold only for a perfect crystal, since a real one's defects can outnumber so few carriers. At 300 and 600 K the gap is too wide for the sums to give them."]}, "run_times": {"this_property": ["r²SCAN single point, 2 runs (40 atoms): 44 s (12 k-points) and 79 s (40 k-points) on 4 vCPUs.", "r²SCAN single point with band energies, 15 runs (40 atoms, 12 k-points): from 15 s (bands at 9 k-points) to 71 s (bands at 29 k-points) on 16 vCPUs, summing to 12 min.", "r²SCAN single point with band energies (40 atoms, 12 k-points, bands at 15 k-points): 45 s on 4 vCPUs (AMD EPYC 9R45).", "Gaussian-process model of a hybrid's correction to the bands, 3 runs: 4 to 6 s each on 4 vCPUs (AMD EPYC), summing to 15 s.", "HSE06 single point with band energies, 5 runs (40 atoms, 4 k-points, bands at 6 k-points, light settings): 54 to 73 s each on 32 vCPUs, summing to 5.2 min.", "BoltzTraP2, band interpolation and Boltzmann transport (40 atoms, 29 bands, 390 irreducible k-points): 5 s on 4 vCPUs (AMD EPYC).", "BoltzTraP2, band interpolation and search for valleys (40 atoms, 29 bands, 390 irreducible k-points): 2 s on 4 vCPUs (AMD EPYC).", "Together these used 6.1 vCPU-hours."]}}